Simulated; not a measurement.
{"formula": "Hf3Al3C5", "space_group": "P6_3/mmc", "property": "core-level shift in X-ray photoemission", "of": {"line": "C 1s", "reference": "graphite, in space group 194"}, "method": {"name": "r²SCAN without spin–orbit coupling, with a core electron lifted to the Fermi level on one atom in a supercell of 198 atoms, and the valence electrons relaxed (ΔSCF). Our own script subtracts the reference crystal's result", "program": "VASP 6.6.1", "known_error": "In our tests on 43 lines of metals it missed the measured shifts by 0.3 eV on average, and Pd's and Pt's in intermetallics were about 0.6 too high."}, "notes": ["The sites of C are numbered as the structure lists them, and a value without a site is the mean over its atoms.", "A positive shift is a higher binding energy than the reference's. The initial-state part is from the level's depth in the ground state, and the screening part is positive where the hole is screened less well than in the reference. Satellites, vibrations and surfaces are left out.", "The level's depth is from the crystal's own cell, and the screening part from two runs of the supercell with the same settings, with the hole and without. There the hole's atom is a species of its own, and the others may have softer PAW files.", "The reference was calculated at its measured structure."], "structure": {"cell": {"a": 3.319, "c": 27.392}, "sites": [["Hf", "2a", 0, 0, 0], ["Hf", "4f", "1/3", "2/3", 0.5944], ["Al", "2b", 0, 0, 0.25], ["Al", "4f", "1/3", "2/3", 0.1765], ["C", "2c", "1/3", "2/3", 0.25], ["C", "4e", 0, 0, 0.151], ["C", "4f", "1/3", "2/3", 0.0497]], "relaxed_in": "r²SCAN", "starting_structure": "a calculated one from the Materials Project"}, "values": {"binding_energy_from_the_fermi_level_eV": 282.16, "binding_energy_shift_eV": -2.24, "initial_state_part_eV": -1.27, "screening_part_eV": -0.97, "binding_energy_from_the_fermi_level_by_site_eV": {"C1": 282.11, "C2": 282.4, "C3": 281.96}, "binding_energy_shift_by_site_eV": {"C1": -2.29, "C2": -2.0, "C3": -2.44}, "initial_state_part_by_site_eV": {"C1": -1.82, "C2": -1.01, "C3": -1.26}, "screening_part_by_site_eV": {"C1": -0.48, "C2": -0.99, "C3": -1.18}, "counted_from": "the Fermi level", "reference_counted_from": "the Fermi level"}, "ground_state": {"method": "r²SCAN", "program": "our DFT code", "energy_above_hull_meV_per_atom": 0, "magnetic_order": "none"}, "run_times": {"this_property": ["VASP, r²SCAN ground state with its core levels, 2 runs: 23 s (4 atoms, 7,290 k-points) and 2.8 min (22 atoms, 450 k-points) on 16 vCPUs (AMD EPYC).", "VASP, r²SCAN ΔSCF core-level binding energy from a ground state and a core-hole run, 4 runs: from 6.3 min (96 atoms, 48 k-points) to 4.6 h (198 atoms, 32 k-points) on 16 vCPUs (AMD EPYC), summing to 10 h.", "Together these used 167 vCPU-hours.", "Its runs, timed or not, include those on its reference."]}}